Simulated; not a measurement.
{"formula": "Co2CrGe", "space_group": "P4/mmm", "property": "plasma frequency and Fermi velocity", "method": {"name": "r²SCAN", "program": "The DFT code and BoltzTraP2 26.3.1", "known_error": "In our tests on 28 metals, its plasma frequencies missed the measured ones by 13% in the median and were mostly too high, most of all in the magnets Fe and FeSn, at 1.7 and 2.6 times the measured."}, "notes": ["BoltzTraP2 interpolated the bands from 384 irreducible k-points. The sums over the Fermi surface are at 300 K, without spin–orbit coupling. The plasma frequency is Drude's, unscreened. All electrons are taken to have one mean free path λ, which isn't calculated. Correlations that make electrons heavier are left out.", "These are the figures of the magnetic order that is given, and can change much with that order.", "The remaining notes are on the crystal's structure and ground state.", "r²SCAN puts the magnetic metals Cr, Fe and Co too low in energy beside many of their compounds, so one that has been made can seem unstable, most of all where that element is among its competing phases.", "r²SCAN can give a metal moments that are too large, or that the real one lacks, and can choose the wrong order."], "values": {"plasma_frequency_eV": 3.3, "rms_fermi_velocity_1e5_m_per_s": 4.03, "resistivity_times_mean_free_path_1e-16_ohm_m2": 19.3, "lowest_plasma_frequency_eV": 2.8, "highest_plasma_frequency_eV": 3.52, "resistivity_times_mean_free_path_along_best_axis_1e-16_ohm_m2": 17.1, "resistivity_times_mean_free_path_along_worst_axis_1e-16_ohm_m2": 26.3, "spin_polarisation_of_current_percent": 96}, "structure": {"cell": {"a": 3.954, "c": 2.958}, "sites": [["Co", "2e", 0, 0.5, 0.5], ["Cr", "1a", 0, 0, 0], ["Ge", "1c", 0.5, 0.5, 0]], "relaxed_in": "r²SCAN", "starting_structure": "a calculated one from the Open Quantum Materials Database"}, "ground_state": {"method": "r²SCAN", "program": "dft", "energy_above_hull_meV_per_atom": 86, "magnetic_order": "ferromagnetic"}, "notes_on_the_results": {"notes": ["The plasma frequency is 3.52 eV in the ab plane and 2.80 along c, with a root mean square of 3.30.", "The resistivity times λ is 17.1 × 10⁻¹⁶ Ω m² in the ab plane and 26.3 along c, with a harmonic mean of 19.3.", "The mean plasma frequency is 3.27 eV for the majority spin and 0.46 eV for the minority spin, which add in squares. In these sums the two spins have 0.29 and 0.01 states per eV and atom, with root-mean-square velocities of 4.04 and 3.62 × 10⁵ m/s. With one relaxation time, the current's spin polarisation is 96%, in favour of the majority spin.", "The remaining notes are on the crystal's structure and ground state.", "The crystal lies 86 meV per atom above another structure of this formula, one from the Materials Project in space group Fm-3m."]}, "run_times": {"this_property": ["r²SCAN single point with band energies (4 atoms, 4,320 k-points, bands at 164 k-points, spin-polarised): 55 s on 4 vCPUs (Intel Xeon).", "r²SCAN single point with band energies, 2 runs (4 atoms, 4,320 k-points, spin-polarised): 13 s (bands at 384 k-points) and 17 s (bands at 320 k-points) on 16 vCPUs (Intel Xeon).", "BoltzTraP2, band interpolation and Boltzmann transport, 2 runs (4 atoms, 10 bands): 6 s (164 irreducible k-points) and 10 s (384 irreducible k-points) on 4 vCPUs (AMD EPYC).", "Together these used 13 vCPU-minutes."]}}